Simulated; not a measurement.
{"formula": "Ca3Rh3Zn8", "space_group": "Immm", "property": "orbital make-up of the electronic states", "method": {"name": "r²SCAN, with Löwdin's projections of the states", "program": "our DFT code", "known_error": "In our tests on 61 crystals, our DFT code and VASP agreed within 0.05 eV on a centre and 1 point on a share nine times in ten, but another choice of orbitals often changes a share by 10 to 60% of itself, and typically moves a centre by 0.1 eV, or by 0.3 for an early metal's d and 0.7 for a metal's p."}, "notes": ["Our DFT code projects the states on free atoms' orbitals, made orthogonal by Löwdin's method, and our own script averages over energy, so counts and shares are approximate.", "A shell's centre is the mean energy of the middle 80% of its filled states, over all its element's atoms, and its marks are the means around their 10% and 90% points. Its count includes its share of the bonds, so a formally empty shell has one too.", "In our tests against measurement (in arXiv:1505.05245 and arXiv:2007.11150), r²SCAN put the d states of Zn and Cd 1.6 to 3.2 eV too high.", "Energies are from the Fermi level, and states are counted down to −12 eV, or −17 for Zn 3d. A shell may have gaps between its marks, so its centre is a mean and needn't be a level. Weight in a distant band can pull a mark far out, and the centre too.", "Densities of states are of both spins, and are converged to about 5%, except beside narrow peaks and in dips. Those at the Fermi level are averaged over about 0.1 eV, so beside a steep edge they take in its tail.", "The empty d shell of Ca is projected on for the shares, and not for the counts.", "The d shell of Ca is wide enough to take in part of the neighbours' states, so its weight at the Fermi level can be too high."], "caution": "Some of these results are doubtful; see the notes after them.", "structure": {"cell": {"a": 4.25, "b": 9.541, "c": 12.359}, "sites": [["Ca", "2a", 0, 0, 0], ["Ca", "4i", 0, 0, 0.3294], ["Rh", "2d", 0.5, 0, 0.5], ["Rh", "4h", 0, 0.2198, 0.5], ["Zn", "8l", 0, 0.2778, 0.1167], ["Zn", "8l", 0, 0.3584, 0.3273]], "relaxed_in": "r²SCAN", "starting_structure": "a calculated one from the Alexandria database"}, "values": {"filled_shells": {"Rh 4d": {"electrons_per_atom": 8.9, "centre_eV": -2.09, "lower_mark_eV": -3.9, "upper_mark_eV": -0.8}, "Zn 3d": {"electrons_per_atom": 10.0, "centre_eV": -7.38, "lower_mark_eV": -7.8, "upper_mark_eV": -7.0}}, "states_at_the_fermi_level_per_eV_per_atom": 0.39, "mean_states_per_eV_per_atom_in_ranges_from_the_fermi_level": {"−1.5 to 0 eV": 0.7, "−0.3 to 0 eV": 0.38, "0 to 0.3 eV": 0.44, "0 to 1.5 eV": 0.45}, "shares_at_the_fermi_level_percent": {"Ca 3d": 22, "Rh 4d": 22, "Zn 3d": 1, "the rest": 55}, "states_at_the_fermi_level_per_eV_per_atom_of_its_element": {"Ca 3d": 0.41, "Rh 4d": 0.4, "Zn 3d": 0.008}}, "ground_state": {"method": "r²SCAN", "program": "our DFT code", "energy_above_hull_meV_per_atom": 70, "magnetic_order": "none"}, "notes_on_the_results": {"notes": ["Within 1.5 eV of the Fermi level the density of states, per eV and atom and averaged over about 0.1 eV, is highest (1.30) at −1.40 eV. It stays above half of that from −1.73 to −0.73 eV, which reaches beyond those 1.5 eV. Within 1.5 eV of the Fermi level it is lowest (0.36) at −0.10 eV.", "The rest of the states lies in shells that aren't named, such as most elements' outer s, or in no orbital, as between the atoms. At the Fermi level it is so large that the named shells are a poor description. Most metals' empty p shells aren't projected on, so their neighbours' counts and shares take in part of that weight."]}, "run_times": {"this_property": ["Our DFT code, r²SCAN single point with density of states, 2 runs (14 atoms, 9×9×9 k-mesh, 17×17×17 k-mesh for the density of states): 1.8 to 2.4 min each on 16 vCPUs (AMD EPYC).", "Of these, the runs added for the analysis of the shells (methods run: r²SCAN) used 39 vCPU-minutes.", "Of these, the runs added for the analysis of the Fermi level (methods run: r²SCAN) used 29 vCPU-minutes.", "A calculation may also rest on runs that weren't added for it."]}}